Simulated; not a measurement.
{"material": "amorphous SiO₂/largely crystalline HfO₂ with an oxide layer of 50% La and 50% Th", "family": "dipole layers between amorphous silica and largely crystalline hafnia", "design": {"dopant": "Th", "codopant": "La", "share": 50}, "added_cations_1e14_per_cm2": {"La": 3.63, "Th": 3.63}, "method": "Learned potentials made this structure. NEP89 quenched the two films, and PET-MAD relaxed them, and then, with every mass set to 25 u, melted the middle of the stack at 5000 K, held it at 3200 K for 4.5 ps, cooled it to 1400 K in 9 ps and then to 100 K, and relaxed it. r²SCAN at 500 eV (PAW, Γ point, dipole correction) then relaxed it for up to 12 steps, towards 0.12 eV/Å. Atoms tagged 0 stayed where the potentials put them, and those tagged 2 moved as one body. The undoped stacks' and crystalline oxides' values were calculated beforehand in the DFT code, with the same PAW files. A threshold shift is the vacuum step of a blank, which is the same stack with a layer of HfO₂, less this stack's.", "check_against_measurements": "This method missed its check: for six elements, differences between mean shifts were 0.32 V off, where 0.25 was allowed and predicting no change gives 0.44. That supports a large change's direction, and not its size. The other quantities are unchecked. No measured shift was compared for Th.", "limits": "There is no silicon channel, gate metal or fixed charge, and the layer was put at the interface by hand. The potentials have no explicit long-range electrostatics. PET-MAD's energies favour large dipoles more than r²SCAN's do, so it probably exaggerates differences between layers. The slab's free faces can set its gap. The melt's height is fixed by an assumed volume for each oxide, which the added thickness mostly repeats.", "note": "This is one small glass. Its step scatters from glass to glass by 0.6 to 1.2 V, depending on the layer, so only the mean of many is a prediction. A state's shares are as the DFT code divides it among the atoms, and another division would give other shares.", "zero_of_the_shifts": "The blank only adds HfO₂ to HfO₂, which should shift nothing, yet its vacuum step lies 0.26 ± 0.05 V from that of the stack with no layer, for an unknown cause. So the zero of these shifts is unsure by about that much, and those from the blank were mostly more negative than the measured ones.", "threshold_shift_of_all_cells_V": {"mean": -0.472, "standard_error": 0.069, "cells": 128, "mean_from_the_stack_with_no_layer": -0.207}, "r2SCAN": {"vacuum_step_hafnia_less_silica_eV": -1.267, "slab_gap_eV": 4.107, "highest_filled_state_shares": {"O": 0.92, "Si": 0.01, "Hf": 0.02, "Th": 0.03, "La": 0.02}, "lowest_empty_state_shares": {"O": 0.44, "Si": 0.0, "Hf": 0.53, "Th": 0.02, "La": 0.01}, "threshold_shift_V": 0.213, "largest_force_left_eV_per_angstrom": 0.02, "dopants": {"La": {"effective_coordination_number": 5.04, "oxygen_bond_angstrom": 2.395, "share_of_its_oxygens_on_Si": 0.4, "share_of_its_oxygens_on_Hf": 0.6}, "Th": {"effective_coordination_number": 5.79, "oxygen_bond_angstrom": 2.353, "share_of_its_oxygens_on_Si": 0.21, "share_of_its_oxygens_on_Hf": 0.75}}, "Si_O_Si_bridges": 43, "oxygens_on_one_Si": 10, "O_O_bonds": 0}, "structure_from_the_learned_potentials": {"cell_angstrom": [10.5, 10.5, 30.0], "elements": "O Si O O O Si Si Si Si O O Si O O Si O O Si O O O Si O O O O O Si Si Si O O O O O Si O Si O Si O O O Si Si O O O Si Si O O Si O Si O O O O O O Si O O Si O O O O O O Si Hf O O Hf O Hf O Hf O O Hf O Hf O O O O O Hf Hf Hf O O Hf O O O Hf O Hf O Hf O O O O Hf Hf Hf Hf O Hf O O O Hf O O O O O Hf O Hf O O O O Hf O O O O Hf O O O O O Hf O O O O Th O O Th La O La La O O O Th La Th O O O O O O", "tags": "0001011010000111101011011110001101000101110000011001111010000110010101112222112111222211111122212211222211112211122221122121221111122111212222111111111111111111111111", "positions_angstrom": [[9.705, 2.914, 5.466], [5.353, 4.503, 6.877], [2.316, 9.972, 5.991], [6.014, 3.845, 10.856], [0.91, 6.389, 7.806], [9.245, 7.789, 12.377], [6.595, 9.701, 10.939], [0.956, 6.766, 6.207], [1.756, 7.299, 11.768], [6.154, 0.969, 8.072], [7.594, 1.298, 5.904], [10.492, 2.656, 8.616], [0.578, 3.699, 7.521], [7.384, 8.891, 9.79], [4.84, 2.785, 11.305], [1.639, 7.367, 10.16], [2.132, 10.227, 10.453], [9.18, 1.547, 6.242], [5.193, 9.995, 10.217], [6.654, 5.392, 6.497], [0.862, 3.767, 11.942], [2.352, 10.158, 12.063], [1.204, 1.643, 8.994], [1.045, 0.104, 12.82], [9.462, 1.485, 20.004], [5.362, 2.39, 12.806], [8.724, 4.041, 12.412], [7.882, 5.614, 7.503], [3.874, 9.891, 6.527], [2.011, 6.292, 8.992], [1.185, 4.148, 18.625], [6.398, 6.323, 10.106], [5.508, 2.968, 6.36], [0.166, 8.689, 14.867], [10.183, 0.298, 5.893], [0.75, 9.684, 6.456], [4.953, 0.424, 5.824], [7.653, 7.325, 9.768], [9.308, 1.839, 7.841], [2.184, 4.484, 11.375], [10.004, 0.018, 10.158], [3.419, 3.505, 11.672], [0.666, 5.363, 5.384], [6.073, 1.426, 6.506], [3.725, 6.947, 6.69], [9.153, 5.271, 6.658], [5.13, 4.514, 8.498], [2.098, 4.864, 9.778], [9.851, 3.242, 11.622], [10.303, 4.247, 6.199], [4.221, 5.457, 6.232], [9.834, 3.22, 9.986], [0.942, 0.099, 9.416], [9.15, 9.448, 12.381], [6.304, 4.782, 9.59], [3.804, 10.355, 8.091], [9.586, 1.678, 12.196], [2.442, 7.147, 5.754], [4.506, 8.368, 6.452], [0.769, 9.697, 8.089], [0.193, 8.203, 5.99], [6.833, 0.306, 15.735], [7.52, 0.543, 11.162], [7.91, 7.113, 8.153], [4.909, 0.551, 9.041], [0.316, 7.373, 12.444], [7.689, 4.542, 8.724], [4.544, 1.856, 9.996], [3.37, 6.848, 8.286], [6.349, 8.879, 12.274], [8.754, 7.117, 10.957], [9.111, 0.291, 11.458], [0.913, 6.548, 24.177], [0.904, 2.546, 22.609], [0.912, 5.071, 22.794], [4.411, 1.294, 24.19], [4.957, 9.374, 17.891], [5.55, 7.701, 16.965], [2.662, 5.397, 24.61], [9.283, 0.468, 18.109], [4.682, 4.054, 18.78], [2.358, 6.548, 20.373], [6.16, 3.957, 23.083], [6.162, 0.146, 24.616], [0.909, 1.291, 24.189], [7.908, 10.324, 22.795], [6.231, 9.13, 20.871], [0.008, 1.551, 16.977], [4.757, 6.67, 18.4], [6.817, 9.151, 15.611], [7.926, 2.993, 20.496], [2.967, 3.015, 19.0], [7.911, 6.547, 24.18], [4.407, 7.795, 22.602], [0.911, 10.326, 22.788], [8.796, 8.062, 15.582], [2.659, 2.588, 24.564], [7.906, 2.547, 22.604], [9.494, 4.198, 16.432], [0.869, 3.518, 16.442], [6.163, 7.837, 24.557], [7.91, 1.296, 24.188], [4.412, 10.322, 22.801], [2.661, 3.955, 23.088], [9.666, 4.091, 20.936], [1.3, 2.484, 14.706], [2.446, 0.122, 15.485], [5.29, 0.576, 15.204], [6.16, 9.209, 23.085], [9.66, 9.212, 23.074], [5.929, 2.752, 17.819], [1.19, 8.101, 19.833], [7.355, 6.798, 16.625], [4.411, 6.542, 24.185], [2.654, 7.84, 24.555], [9.653, 2.591, 24.566], [7.906, 7.797, 22.595], [0.636, 0.532, 20.722], [6.727, 1.58, 19.863], [9.662, 5.402, 24.608], [4.41, 5.071, 22.794], [3.594, 0.402, 12.781], [9.661, 7.842, 24.545], [6.042, 10.364, 19.243], [4.407, 2.543, 22.604], [2.659, 9.208, 23.08], [9.819, 9.16, 20.991], [0.385, 10.036, 18.904], [4.522, 1.399, 18.602], [2.195, 9.508, 20.855], [8.015, 8.186, 20.482], [9.662, 0.147, 24.605], [6.161, 5.396, 24.608], [2.038, 8.185, 18.05], [7.891, 1.096, 14.767], [0.932, 5.047, 20.415], [2.656, 0.145, 24.608], [7.872, 9.486, 18.918], [7.91, 5.074, 22.792], [0.913, 7.796, 22.591], [6.158, 2.588, 24.559], [9.659, 3.959, 23.089], [6.297, 4.154, 21.009], [4.245, 7.607, 15.53], [2.453, 5.888, 12.178], [2.03, 1.471, 19.76], [8.778, 5.595, 17.969], [2.735, 2.537, 17.02], [9.986, 7.023, 16.792], [4.769, 5.798, 20.312], [1.754, 7.235, 15.897], [7.607, 3.652, 18.555], [7.268, 3.165, 13.913], [2.687, 10.444, 17.788], [5.67, 3.166, 15.914], [2.693, 8.52, 12.35], [9.129, 9.878, 16.454], [3.526, 1.998, 14.718], [4.816, 9.087, 13.819], [0.101, 0.422, 14.787], [2.724, 4.056, 20.854], [1.831, 5.07, 15.786], [7.284, 6.584, 19.685], [10.212, 6.624, 19.761], [7.007, 0.903, 17.297], [8.514, 7.308, 13.724]]}, "structure_after_r2SCAN": {"cell_angstrom": [10.5, 10.5, 30.0], "elements": "O Si O O O Si Si Si Si O O Si O O Si O O Si O O O Si O O O O O Si Si Si O O O O O Si O Si O Si O O O Si Si O O O Si Si O O Si O Si O O O O O O Si O O Si O O O O O O Si Hf O O Hf O Hf O Hf O O Hf O Hf O O O O O Hf Hf Hf O O Hf O O O Hf O Hf O Hf O O O O Hf Hf Hf Hf O Hf O O O Hf O O O O O Hf O Hf O O O O Hf O O O O Hf O O O O O Hf O O O O Th O O Th La O La La O O O Th La Th O O O O O O", "tags": "0001011010000111101011011110001101000101110000011001111010000110010101112222112111222211111122212211222211112211122221122121221111122111212222111111111111111111111111", "positions_angstrom": [[9.705, 2.914, 5.466], [5.353, 4.503, 6.877], [2.316, 9.972, 5.991], [6.049, 3.822, 10.841], [0.91, 6.389, 7.806], [9.246, 7.691, 12.294], [6.619, 9.686, 10.913], [0.956, 6.766, 6.207], [1.745, 7.22, 11.725], [6.154, 0.969, 8.072], [7.594, 1.298, 5.904], [10.492, 2.656, 8.616], [0.578, 3.699, 7.521], [7.375, 8.907, 9.726], [4.889, 2.757, 11.286], [1.619, 7.358, 10.133], [2.222, 10.178, 10.34], [9.18, 1.547, 6.242], [5.208, 10.01, 10.224], [6.654, 5.392, 6.497], [0.922, 3.672, 11.907], [2.407, 10.059, 11.944], [1.204, 1.643, 8.994], [1.045, -0.044, 12.618], [9.612, 1.006, 19.847], [5.413, 2.29, 12.754], [8.79, 4.002, 12.417], [7.882, 5.614, 7.503], [3.874, 9.891, 6.527], [2.011, 6.292, 8.992], [1.287, 3.676, 18.425], [6.373, 6.33, 10.092], [5.508, 2.968, 6.36], [0.253, 8.314, 14.736], [10.183, 0.298, 5.893], [0.75, 9.684, 6.456], [4.953, 0.424, 5.824], [7.621, 7.338, 9.737], [9.308, 1.839, 7.841], [2.221, 4.425, 11.34], [10.044, -0.015, 10.164], [3.48, 3.492, 11.656], [0.666, 5.363, 5.384], [6.073, 1.426, 6.506], [3.725, 6.947, 6.69], [9.153, 5.271, 6.658], [5.13, 4.514, 8.498], [2.113, 4.851, 9.757], [9.892, 3.19, 11.62], [10.303, 4.247, 6.199], [4.221, 5.457, 6.232], [9.83, 3.2, 9.987], [0.968, 0.093, 9.404], [9.189, 9.356, 12.375], [6.308, 4.78, 9.588], [3.804, 10.355, 8.091], [9.603, 1.631, 12.212], [2.442, 7.147, 5.754], [4.506, 8.368, 6.452], [0.769, 9.697, 8.089], [0.193, 8.203, 5.99], [6.941, -0.1, 15.565], [7.572, 0.495, 11.183], [7.91, 7.113, 8.153], [4.909, 0.551, 9.041], [0.301, 7.232, 12.361], [7.689, 4.542, 8.724], [4.543, 1.861, 9.968], [3.37, 6.848, 8.286], [6.403, 8.784, 12.197], [8.769, 7.098, 10.854], [9.162, 0.225, 11.474], [1.072, 6.038, 23.937], [1.064, 2.036, 22.369], [1.072, 4.561, 22.553], [4.57, 0.784, 23.95], [5.084, 8.895, 17.708], [5.636, 7.24, 16.731], [2.822, 4.887, 24.369], [9.397, 0.042, 17.959], [4.81, 3.586, 18.612], [2.491, 6.087, 20.092], [6.319, 3.447, 22.843], [6.322, -0.364, 24.376], [1.068, 0.781, 23.949], [8.068, 9.814, 22.555], [6.385, 8.62, 20.656], [0.1, 1.154, 16.836], [4.861, 6.158, 18.124], [6.888, 8.749, 15.452], [8.088, 2.51, 20.282], [3.098, 2.544, 18.807], [8.07, 6.037, 23.94], [4.567, 7.285, 22.362], [1.07, 9.816, 22.548], [8.889, 7.683, 15.461], [2.819, 2.078, 24.324], [8.065, 2.037, 22.364], [9.566, 3.751, 16.133], [0.956, 3.103, 16.276], [6.322, 7.327, 24.317], [8.069, 0.786, 23.948], [4.571, 9.812, 22.56], [2.82, 3.445, 22.848], [9.813, 3.624, 20.708], [1.388, 2.087, 14.563], [2.574, -0.286, 15.268], [5.401, 0.224, 15.053], [6.32, 8.699, 22.845], [9.819, 8.702, 22.834], [6.074, 2.292, 17.68], [1.313, 7.635, 19.555], [7.459, 6.358, 16.426], [4.571, 6.032, 23.944], [2.814, 7.33, 24.314], [9.812, 2.081, 24.326], [8.066, 7.287, 22.355], [0.803, 0.048, 20.512], [6.882, 1.099, 19.658], [9.821, 4.892, 24.367], [4.569, 4.561, 22.554], [3.652, 0.266, 12.672], [9.82, 7.332, 24.304], [6.174, 9.885, 19.048], [4.567, 2.033, 22.364], [2.819, 8.698, 22.84], [9.973, 8.659, 20.757], [0.525, 9.585, 18.684], [4.651, 0.939, 18.428], [2.343, 8.996, 20.61], [8.171, 7.687, 20.248], [9.821, -0.363, 24.365], [6.32, 4.886, 24.368], [2.152, 7.739, 17.775], [8.012, 0.701, 14.63], [1.072, 4.596, 20.202], [2.815, -0.365, 24.368], [8.012, 9.014, 18.725], [8.07, 4.564, 22.552], [1.072, 7.286, 22.351], [6.317, 2.078, 24.318], [9.818, 3.449, 22.848], [6.451, 3.672, 20.785], [4.331, 7.175, 15.296], [2.466, 5.83, 12.155], [2.181, 0.989, 19.554], [8.877, 5.132, 17.746], [2.859, 2.098, 16.837], [10.095, 6.571, 16.609], [4.926, 5.351, 20.076], [1.853, 6.781, 15.65], [7.792, 3.165, 18.344], [7.465, 2.854, 13.879], [2.838, 9.994, 17.558], [5.831, 2.789, 15.8], [2.706, 8.424, 12.272], [9.205, 9.482, 16.304], [3.653, 1.722, 14.597], [4.809, 8.804, 13.703], [0.201, 0.047, 14.663], [2.845, 3.588, 20.639], [2.001, 4.605, 15.631], [7.39, 6.107, 19.446], [10.322, 6.156, 19.528], [7.112, 0.449, 17.137], [8.499, 7.114, 13.581]]}, "run_times": ["melt and quench of 2 cells with the learned potential PET-MAD, 64 runs (166 atoms): 2,621 to 6,286 s each on 4 vCPUs (AMD EPYC, Intel Xeon).", "r²SCAN relaxation, 128 runs (166 atoms): 142 to 2,035 s each on 16 vCPUs (AMD EPYC, Intel Xeon).", "HSE06 single point, 4 runs (166 atoms): 445 to 639 s each on 16 vCPUs (AMD EPYC)."]}